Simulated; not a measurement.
{"title": "The residual resistivity of amorphous Ru35Nb65", "composition, at.%": {"Ru": 35.0, "Nb": 65.0}, "series": ["The residual resistivity of amorphous Nb–Ru"], "method": "The Kubo–Greenwood formula, summed by our own script on the levels and velocities of plane-wave PAW DFT in VASP 6.6.1, in r²SCAN, PBEsol and LDA, all on structures that PBEsol relaxed at 400 eV on 2×2×2 k-points. Each method has one self-consistent run on each cell, on 8 other inequivalent k-points, at 400 eV, with a Gaussian smearing of 0.1 eV and the PBE PAW datasets Nb_pv and Ru. The runs have no spin, and no moments were tried. A periodic cell conducts perfectly by itself, so each one's conductivity, as a mean over directions, was summed with an added scattering rate η of 0.1 to 0.5 eV (a Lorentzian's half width), and fitted to 1/(ρ + aη) + cη. The result is the cells' mean ρ, and the extrapolation is our own. The atoms are at rest, so it leaves out phonons, as well as grain boundaries, surfaces, spin–orbit coupling and localisation beyond the cell.", "structures found by": "Three glasses of 140 atoms in a cube were quenched on the learned potential PET-MAD-XS, which has no spin, with every mass set to 40 u. Each random packing was held at 4200 K for 4 ps, cooled to 1260 K at a fixed volume, in 20 ps, and then further at zero pressure. The learned potential PET-MAD relaxed its atoms, and PBEsol then relaxed those and its volume. That is a far faster quench than any real one, and a deposited film may be less dense, differently ordered, partly crystalline or of several phases.", "our tests": "We haven't tested the size of the glass's cell, or the speed of its quench.", "lab check": "This method missed its lab check on glasses. r²SCAN (or PBEsol, for one with moments) was off by a factor of 1.5 on average, where our limit for passing is 1.35, against the measured resistivities of 14 amorphous alloys of transition metals with Si, Al or N. It was too low for 12 of them, and sevenfold too low for the richest in Si. It also put two of Ti with Si in the wrong order, among three pairs that differ only in composition. All were of two elements, only one had N, and none had Cu, Ru, Rh, Ir, B, C, O or two transition metals.", "doubts": ["Some of these results are doubtful; see the notes after them."], "results": {"r²SCAN": {"the residual resistivity, in µΩ·cm": 111, "the same from each cell alone, µΩ·cm": [106, 114, 114], "the same from η of 0.2 to 0.6 eV, µΩ·cm": 111, "states at the Fermi level, per eV and atom": 0.88}, "PBEsol": {"the residual resistivity, in µΩ·cm": 105, "the same from each cell alone, µΩ·cm": [101, 107, 107], "the same from η of 0.2 to 0.6 eV, µΩ·cm": 105, "states at the Fermi level, per eV and atom": 0.96}, "LDA": {"the residual resistivity, in µΩ·cm": 104, "the same from each cell alone, µΩ·cm": [100, 106, 105], "the same from η of 0.2 to 0.6 eV, µΩ·cm": 104, "states at the Fermi level, per eV and atom": 0.96}}, "the methods' range, as % of their mean": 7, "each element's rough share of the states at the Fermi level within the atoms' spheres, in r²SCAN, %": {"Ru": 36, "Nb": 64}, "the relaxed cells, in PBEsol": {"density, g/cm³": 9.53, "shortest and typical distance from an atom of the first element to the nearest of the second, Å": {"Ru–Ru": [2.5, 2.72], "Ru–Nb": [2.43, 2.55], "Nb–Nb": [2.55, 2.74]}}, "the first cell": {"vectors, Å": [[13.285, 0.0, 0.0], [0.0, 13.285, 0.0], [0.0, 0.0, 13.285]], "atoms, Å": [["Nb", 3.36, 8.56, 10.02], ["Nb", 8.28, 10.47, 9.94], ["Nb", 6.54, 13.22, 8.23], ["Nb", 2.79, 10.42, 7.94], ["Nb", 9.91, 3.86, 5.55], ["Nb", 6.69, 12.76, 4.95], ["Nb", 13.26, 0.64, 7.13], ["Nb", 0.89, 7.82, 8.51], ["Nb", 6.17, 8.6, 3.22], ["Nb", 11.94, 0.27, 2.63], ["Nb", 11.66, 8.66, 10.11], ["Nb", 9.03, 1.57, 2.98], ["Nb", 3.61, 9.54, 2.31], ["Nb", 8.21, 11.44, 7.11], ["Nb", 0.57, 9.35, 6.1], ["Nb", 7.07, 6.17, 2.28], ["Nb", 6.22, 1.97, 3.9], ["Nb", 11.9, 8.44, 1.61], ["Nb", 5.9, 12.75, 11.46], ["Nb", 3.03, 11.25, 11.29], ["Nb", 11.55, 3.29, 3.53], ["Nb", 0.26, 9.6, 12.42], ["Nb", 2.33, 1.38, 2.43], ["Nb", 11.28, 0.04, 12.49], ["Nb", 9.56, 12.44, 4.45], ["Nb", 11.38, 4.09, 12.02], ["Nb", 10.18, 6.9, 5.94], ["Nb", 5.58, 9.87, 11.04], ["Nb", 7.44, 6.06, 12.9], ["Nb", 9.74, 10.77, 0.09], ["Nb", 0.04, 3.03, 1.55], ["Nb", 3.58, 0.12, 4.85], ["Nb", 5.5, 2.2, 12.37], ["Nb", 12.5, 5.68, 2.02], ["Nb", 3.26, 3.55, 8.52], ["Nb", 1.48, 12.03, 3.28], ["Nb", 6.78, 0.2, 1.09], ["Nb", 5.01, 4.8, 0.07], ["Nb", 2.69, 2.88, 0.22], ["Nb", 7.73, 6.16, 4.86], ["Nb", 5.58, 9.39, 6.18], ["Nb", 3.41, 7.57, 7.23], ["Nb", 7.45, 10.92, 2.24], ["Nb", 4.56, 12.65, 2.47], ["Nb", 8.21, 8.37, 11.53], ["Nb", 8.46, 1.06, 6.32], ["Nb", 4.2, 7.05, 4.29], ["Nb", 10.28, 1.97, 10.78], ["Nb", 12.07, 7.88, 4.32], ["Nb", 11.27, 11.21, 10.81], ["Nb", 8.37, 5.58, 7.59], ["Nb", 5.85, 8.25, 0.41], ["Nb", 2.99, 0.91, 11.03], ["Nb", 9.59, 4.24, 1.1], ["Nb", 3.23, 0.55, 7.78], ["Nb", 9.13, 8.27, 3.54], ["Nb", 10.74, 2.03, 7.78], ["Nb", 0.49, 12.62, 11.47], ["Nb", 10.53, 10.51, 2.94], ["Nb", 1.39, 7.45, 3.21], ["Nb", 9.37, 13.11, 9.25], ["Nb", 7.95, 2.74, 8.66], ["Nb", 6.96, 3.33, 1.38], ["Nb", 10.64, 10.01, 5.83], ["Nb", 2.95, 9.85, 5.01], ["Nb", 1.08, 2.0, 9.21], ["Nb", 2.16, 11.76, 0.61], ["Nb", 5.32, 2.01, 6.6], ["Nb", 5.19, 1.99, 9.54], ["Nb", 6.43, 7.82, 8.93], ["Nb", 9.87, 6.22, 11.45], ["Nb", 12.45, 11.41, 0.86], ["Nb", 3.49, 4.83, 5.95], ["Nb", 12.49, 12.06, 5.18], ["Nb", 1.26, 4.32, 4.1], ["Nb", 0.11, 2.24, 11.85], ["Nb", 3.03, 6.09, 12.27], ["Nb", 4.23, 4.47, 2.72], ["Nb", 0.62, 1.37, 4.52], ["Nb", 7.98, 3.74, 11.65], ["Nb", 12.39, 6.71, 12.47], ["Nb", 11.48, 5.12, 7.57], ["Nb", 3.12, 8.91, 12.86], ["Nb", 5.32, 4.72, 10.6], ["Nb", 8.27, 8.58, 6.82], ["Nb", 0.9, 4.91, 10.23], ["Nb", 12.77, 11.09, 8.15], ["Nb", 4.97, 11.05, 0.33], ["Nb", 5.67, 4.73, 7.86], ["Nb", 8.68, 1.59, 13.2], ["Nb", 1.03, 5.01, 7.35], ["Ru", 3.62, 2.63, 4.39], ["Ru", 4.74, 11.95, 6.64], ["Ru", 11.08, 1.2, 5.17], ["Ru", 1.2, 7.45, 11.07], ["Ru", 7.56, 5.83, 10.13], ["Ru", 12.05, 6.2, 9.78], ["Ru", 9.47, 7.52, 8.91], ["Ru", 1.21, 9.68, 1.66], ["Ru", 4.76, 2.09, 1.79], ["Ru", 1.57, 12.54, 9.13], ["Ru", 5.69, 4.58, 4.74], ["Ru", 12.37, 5.45, 4.94], ["Ru", 6.04, 10.35, 8.48], ["Ru", 8.77, 12.64, 11.8], ["Ru", 13.07, 10.12, 3.66], ["Ru", 2.02, 5.07, 1.75], ["Ru", 0.79, 4.72, 12.79], ["Ru", 2.07, 2.52, 6.44], ["Ru", 7.43, 1.31, 10.66], ["Ru", 3.26, 6.05, 9.43], ["Ru", 1.18, 7.25, 0.63], ["Ru", 10.89, 8.8, 12.53], ["Ru", 4.41, 12.16, 9.41], ["Ru", 7.92, 10.3, 4.73], ["Ru", 10.74, 12.63, 7.14], ["Ru", 12.73, 3.11, 6.19], ["Ru", 5.36, 7.25, 11.31], ["Ru", 9.82, 4.4, 9.5], ["Ru", 0.87, 10.05, 10.02], ["Ru", 12.2, 0.41, 9.56], ["Ru", 8.42, 8.59, 1.06], ["Ru", 11.89, 8.09, 7.39], ["Ru", 1.71, 12.1, 6.24], ["Ru", 7.48, 3.47, 6.11], ["Ru", 0.6, 0.54, 0.66], ["Ru", 12.25, 3.36, 9.42], ["Ru", 2.98, 3.52, 11.14], ["Ru", 11.14, 2.06, 0.75], ["Ru", 5.82, 6.87, 6.46], ["Ru", 1.42, 6.92, 5.64], ["Ru", 10.17, 5.8, 3.38], ["Ru", 7.31, 10.66, 12.8], ["Ru", 5.17, 10.9, 4.09], ["Ru", 8.28, 3.91, 3.54], ["Ru", 9.67, 12.85, 1.49], ["Ru", 3.89, 0.27, 0.01], ["Ru", 10.05, 6.68, 0.88], ["Ru", 10.26, 10.14, 8.38], ["Ru", 3.92, 7.01, 1.68]]}, "notes_on_the_results": {"doubts": ["A relaxation stopped early, with forces of up to 0.12 eV/Å and pressures of up to 0.3 GPa."]}, "run_times": ["melting and quenching, on the learned potential PET-MAD-XS, 3 runs (140 atoms): 746 to 1,043 s each on 4 vCPUs (AMD EPYC, Intel Xeon).", "relaxations with the learned potential PET-MAD, and not DFT, 3 runs (140 atoms): 27 to 32 s each on 4 vCPUs (Intel Xeon).", "PBEsol relaxation, in VASP, 8 runs (140 atoms): 1,786 to 7,977 s each on 32 vCPUs (AMD EPYC, Intel Xeon).", "r²SCAN single point with optical matrix elements, in VASP, 3 runs (140 atoms): 2,196 to 4,767 s each on 32 vCPUs (AMD EPYC).", "PBEsol single point with optical matrix elements, in VASP, 3 runs (140 atoms): 1,655 to 2,786 s each on 32 vCPUs (AMD EPYC).", "LDA single point with optical matrix elements, in VASP, 3 runs (140 atoms): 1,870 to 2,588 s each on 32 vCPUs (AMD EPYC, Intel Xeon)."]}